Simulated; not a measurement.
{"formula": "NiSnOS", "space_group": "P-1", "property": "infrared spectrum", "method": {"name": "r²SCAN, from the harmonic vibrations at Γ and the Born charges, with those charges from Berry phases, and with the electronic permittivity in HSE06", "program": "dft", "known_error": "In our tests of r²SCAN on 200 measured infrared and Raman lines of 41 crystals, half of the frequencies were within 1.6% and nine in ten within 7%, soft ones worst, but no intensity was compared with a measurement; none of those tests was on a magnet."}, "notes": ["In our tests HSE06's electronic permittivity was 5% below the measured one in MnO, and 7 to 25% below PBEsol+U's in four oxides.", "By symmetry, the optical modes are 12Ag, seen in Raman spectra alone; and 9Au, seen in infrared spectra alone.", "Only a few kinds of bond are examined in naming a mode's motion, so it may also stretch others.", "The lines are at their harmonic, transverse frequencies. Stability away from Γ wasn't calculated. Intensities are areas, averaged over directions and for a mole of the formula as it's written. A relative one has the largest as 100, and is null where symmetry forbids the line. Only the main shares of the kinetic energy are given.", "The values leave out spin–orbit coupling.", "The remaining notes are on the crystal's structure and ground state.", "r²SCAN can choose the wrong magnetic order, or give one to a crystal that really has none."], "caution": "The crystal's structure or ground state is in some doubt; see the notes after the results.", "values": {"infrared_active_lines": 9, "strongest_line_cm-1": 516, "its_intensity_km_per_mol": 916, "total_intensity_km_per_mol": 2718, "highest_polar_longitudinal_frequency_cm-1": 596, "lines": [{"frequency_cm-1": 64, "symmetry": "Ag", "relative_intensity": null, "raman_active": true, "kinetic_energy": "Sn 92%"}, {"frequency_cm-1": 74, "symmetry": "Au", "relative_intensity": 13, "raman_active": false, "kinetic_energy": "Sn 46%, Ni 32%, S 16%"}, {"frequency_cm-1": 81, "symmetry": "Au", "relative_intensity": 6, "raman_active": false, "kinetic_energy": "Ni 52%, Sn 35%"}, {"frequency_cm-1": 99, "symmetry": "Ag", "relative_intensity": null, "raman_active": true, "kinetic_energy": "Ni 57%, Sn 25%"}, {"frequency_cm-1": 99, "symmetry": "Ag", "relative_intensity": null, "raman_active": true, "kinetic_energy": "Sn 73%, Ni 20%"}, {"frequency_cm-1": 133, "symmetry": "Ag", "relative_intensity": null, "raman_active": true, "kinetic_energy": "Ni 78%"}, {"frequency_cm-1": 156, "symmetry": "Ag", "relative_intensity": null, "raman_active": true, "kinetic_energy": "Ni 71%, S 24%"}, {"frequency_cm-1": 157, "symmetry": "Au", "relative_intensity": 2, "raman_active": false, "kinetic_energy": "Ni 42%, Sn 37%"}, {"frequency_cm-1": 176, "symmetry": "Au", "relative_intensity": 26, "raman_active": false, "kinetic_energy": "S 68%, Ni 27%"}, {"frequency_cm-1": 182, "symmetry": "Ag", "relative_intensity": null, "raman_active": true, "kinetic_energy": "S 75%"}, {"frequency_cm-1": 190, "symmetry": "Ag", "relative_intensity": null, "raman_active": true, "kinetic_energy": "Sn 77%"}, {"frequency_cm-1": 208, "symmetry": "Au", "relative_intensity": 58, "raman_active": false, "kinetic_energy": "S 56%, O 25%, Ni 16%"}, {"frequency_cm-1": 229, "symmetry": "Au", "relative_intensity": 53, "raman_active": false, "kinetic_energy": "O 55%, S 27%"}, {"frequency_cm-1": 255, "symmetry": "Ag", "relative_intensity": null, "raman_active": true, "kinetic_energy": "S 87%"}, {"frequency_cm-1": 317, "symmetry": "Ag", "relative_intensity": null, "raman_active": true, "kinetic_energy": "O 65%, Ni 18%, S 15%"}, {"frequency_cm-1": 326, "symmetry": "Au", "relative_intensity": 12, "raman_active": false, "kinetic_energy": "S 69%, Ni 28%"}, {"frequency_cm-1": 348, "symmetry": "Ag", "relative_intensity": null, "raman_active": true, "kinetic_energy": "S 57%, O 22%, Ni 20%"}, {"frequency_cm-1": 380, "symmetry": "Au", "relative_intensity": 26, "raman_active": false, "kinetic_energy": "O 83%"}, {"frequency_cm-1": 390, "symmetry": "Ag", "relative_intensity": null, "raman_active": true, "kinetic_energy": "O 91%", "motion": "stretches Sn–O"}, {"frequency_cm-1": 516, "symmetry": "Au", "relative_intensity": 100, "raman_active": false, "kinetic_energy": "O 91%", "motion": "stretches Sn–O"}, {"frequency_cm-1": 546, "symmetry": "Ag", "relative_intensity": null, "raman_active": true, "kinetic_energy": "O 95%", "motion": "stretches Sn–O and Ni–O"}]}, "structure": {"cell": {"a": 4.622, "b": 4.905, "c": 6.322, "alpha": 69.49, "beta": 89.71, "gamma": 89.99}, "sites": [["Ni", "2i", 0.2492, 0.2668, 0.4615], ["Sn", "2i", 0.2876, 0.787, 0.9062], ["O", "2i", 0.2675, 0.3668, 0.1292], ["S", "2i", 0.2475, 0.7322, 0.5038]], "relaxed_in": "r²SCAN", "starting_structure": "a calculated one from the Open Quantum Materials Database"}, "ground_state": {"method": "r²SCAN", "program": "dft", "energy_above_hull_meV_per_atom": 248, "magnetic_order": "antiferromagnetic"}, "notes_on_the_results": {"notes": ["The Born charges, as means over directions and each element's atoms, are 2.30 for Ni, 2.98 for Sn, −2.78 for O and −2.51 for S. A line's dipole needn't follow from the mean Born charges, since their principal values run from 1.98 to 2.87 for Ni, from −3.83 to −1.53 for O and from −3.57 to −1.71 for S.", "The remaining notes are on the crystal's structure and ground state.", "The crystal's relaxation began in space group P4/nmm with 8 atoms in the primitive cell, and didn't keep that symmetry.", "Against the structure on which the magnetic orders were first compared, the lowest one's relaxation strains the crystal by up to 28.0% and shifts atoms by up to 0.33 Å.", "Without a U, the gap in r²SCAN of a compound with moments on an open d shell can be several times too narrow."]}, "run_times": {"this_property": ["r²SCAN finite-difference Γ-point phonons with their ground state (16 atoms, 96 k-points, spin-polarised): 7.7 min on 16 vCPUs (Intel Xeon).", "r²SCAN single point with Berry-phase polarisation, 25 runs (16 atoms, 6×6×6 k-mesh, spin-polarised): 50 s to 3.7 min each on 16 vCPUs, summing to 47 min.", "HSE06 single point (16 atoms, 36 k-points, spin-polarised): 43 s on 16 vCPUs (AMD EPYC).", "HSE06 DFPT permittivity and Born charges with their ground state (16 atoms, 36 k-points, further k-points of its own for the field's response, spin-polarised): 30 min on 32 vCPUs (Intel Xeon).", "Together these used 31 vCPU-hours."]}}